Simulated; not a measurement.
{"formula": "ZrTi5C6", "space_group": "C2/m", "property": "Bader charges", "method": {"name": "r²SCAN, with Bader's analysis of the density", "program": "our DFT code", "known_error": "In our tests on over 100 crystals, our DFT code's and VASP's mean charges of an element differed by 0.01 e in the median, and by about 0.3 e at most, in perchlorates, where our DFT code's match a calculation with all the electrons."}, "notes": ["A Bader charge is not an oxidation state: in a salt it's usually smaller, and in an alloy it also counts how the atoms share the space.", "Our own script averages the atoms' charges, and gives any maximum of the density on a bond between two like atoms of a non-metal or metalloid to those atoms.", "Electrons between the atoms, as in an electride, count as an atom's unless the density has a maximum there."], "structure": {"cell": {"a": 5.391, "b": 9.336, "c": 5.389, "beta": 109.48}, "sites": [["Zr", "2a", 0, 0, 0], ["Ti", "2d", 0, 0.5, 0.5], ["Ti", "4g", 0, 0.3334, 0], ["Ti", "4h", 0, 0.1674, 0.5], ["C", "4i", 0.2571, 0, 0.745], ["C", "8j", 0.2437, 0.329, 0.744]], "relaxed_in": "r²SCAN", "starting_structure": "a calculated one from the Alexandria database"}, "values": {"mean_charges_e": {"Zr": 1.98, "Ti": 1.79, "C": -1.82}, "mean_basin_volumes_Å3": {"Zr": 10.6, "Ti": 8.0, "C": 12.9}}, "ground_state": {"method": "r²SCAN", "program": "our DFT code", "energy_above_hull_meV_per_atom": 45, "magnetic_order": "none"}, "run_times": {"this_property": ["Our DFT code, r²SCAN single point with Bader charges (12 atoms, 9×9×9 k-mesh): 11 s on 16 vCPUs (AMD EPYC)."]}}